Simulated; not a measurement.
{"formula": "Rh6IrPd", "space_group": "P4/mmm", "property": "plasma frequency and Fermi velocity", "method": {"name": "r²SCAN", "program": "The DFT code and BoltzTraP2 26.3.1", "known_error": "In our tests on 28 metals, its plasma frequencies missed the measured ones by 13% in the median and were mostly too high, most of all in the magnets Fe and FeSn, at 1.7 and 2.6 times the measured."}, "notes": ["BoltzTraP2 interpolated the bands from 1105 irreducible k-points. The sums over the Fermi surface are at 300 K, without spin–orbit coupling. The plasma frequency is Drude's, unscreened. All electrons are taken to have one mean free path λ, which isn't calculated. Correlations that make electrons heavier are left out."], "structure": {"cell": {"a": 3.816, "c": 7.644}, "sites": [["Rh", "1a", 0, 0, 0], ["Rh", "1b", 0, 0, 0.5], ["Rh", "4i", 0, 0.5, 0.2449], ["Ir", "1c", 0.5, 0.5, 0], ["Pd", "1d", 0.5, 0.5, 0.5]], "relaxed_in": "r²SCAN", "starting_structure": "a calculated one from the Alexandria database"}, "values": {"plasma_frequency_eV": 6.81, "rms_fermi_velocity_1e5_m_per_s": 4.65, "resistivity_times_mean_free_path_1e-16_ohm_m2": 5.37, "lowest_plasma_frequency_eV": 6.09, "highest_plasma_frequency_eV": 7.15, "resistivity_times_mean_free_path_along_best_axis_1e-16_ohm_m2": 4.91, "resistivity_times_mean_free_path_along_worst_axis_1e-16_ohm_m2": 6.63}, "ground_state": {"method": "r²SCAN", "program": "dft", "energy_above_hull_meV_per_atom": 31, "magnetic_order": "none"}, "notes_on_the_results": {"notes": ["The plasma frequency is 7.15 eV in the ab plane and 6.09 along c, with a root mean square of 6.81. On their own k-mesh, these sums have 1.14 states per eV and atom at the Fermi level.", "The resistivity times λ is 4.91 × 10⁻¹⁶ Ω m² in the ab plane and 6.63 along c, with a harmonic mean of 5.37."]}, "run_times": {"this_property": ["r²SCAN single point with band energies, 2 runs (8 atoms, 384 k-points): 13 s (bands at 75 k-points) and 18 s (bands at 175 k-points) on 4 vCPUs (AMD EPYC).", "r²SCAN single point with band energies, 6 runs (8 atoms, 384 k-points): from 9 s (bands at 440 k-points) to 14 s (bands at 320 k-points) on 16 vCPUs (AMD EPYC), summing to 72 s.", "BoltzTraP2, band interpolation and Boltzmann transport, 4 runs (8 atoms): from 8 s (12 bands, 75 irreducible k-points) to 24 s (13 bands, 1,105 irreducible k-points) on 4 vCPUs (AMD EPYC), summing to 58 s.", "Together these used 25 vCPU-minutes."]}}